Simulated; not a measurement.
{"formula": "Zr3AuZn8", "space_group": "R3m", "property": "relaxed structure and formation energy", "method": {"name": "r²SCAN", "program": "dft", "known_error": "On alloys and other crystals with few anions or none in our tests, it missed measured formation enthalpies by 0.05 eV per atom and volumes by 1.5% on average. Its competing phases and elements may have used any of our builds. Put on one zero, their energies agreed within 0.13 meV per atom in nine of ten, but about one magnetic run in fifty ended in another state."}, "notes": ["A learned potential took the relaxation's first steps, and DFT finished it. No distortion of lower symmetry was looked for, except any that an order of spins or orbitals brings, so the crystal may be unstable against one.", "The values with spin–orbit coupling rest on a further run, with no atom moved and the spins started along c. All the others leave it out.", "The hull is built from a list of measured and predicted phases of these elements, in the same method. Most of those were relaxed by a learned potential and then loosely by DFT, which in a few left the potential's cell as it was.", "In our tests the cohesive energies of 22 transition metals missed by 0.4 eV per atom on average, and a compound carries its elements' errors in proportion.", "The states at the Fermi level are averaged over about 0.1 eV.", "A label such as Zr1 counts that element's sites, in the structure's order.", "The formation energy is relative to ω-Zr (lower in r²SCAN than its usual form), fcc Au and hcp Zn.", "Our list of phases has no other structure of this formula, so none was compared.", "r²SCAN can give a metal moments that are too large, or that the real one lacks, and can choose the wrong order."], "values": {"formation_energy_eV_per_atom": -0.307, "energy_above_hull_meV_per_atom": 53, "cohesive_energy_eV_per_atom": 3.0, "band_gap_eV": 0.0, "states_at_fermi_level_per_eV_per_atom": 0.51, "unenhanced_sommerfeld_coefficient_mJ_per_K2_per_mol_of_atoms": 1.19, "density_g_per_cm3": 8.56, "volume_Å3_per_atom": 16.07, "magnetic_order": "ferromagnetic", "kind_of_order_is_decided_in_this_method": true, "net_moment_μB_per_formula_unit": 1.69, "formation_energy_with_spin_orbit_eV_per_atom": -0.31, "band_gap_with_spin_orbit_eV": 0.0, "states_at_fermi_level_with_spin_orbit_per_eV_per_atom": 0.51, "dimensions_of_bonding": 3, "is_polar": true, "nearest_neighbours_Å": {"Zn–Zn": 2.54, "Zr–Zn": 2.97, "Au–Zn": 3.01}, "neighbours": {"Zr1": "12 Zn (3 at 2.99, 3 at 3.00 and 6 at 3.05 Å), 3 Au at 3.12 Å and 1 Zr at 3.21 Å", "Zr2": "12 Zn (6 at 3.00, 3 at 3.01 and 3 at 3.03 Å) and 4 Zr (3 at 3.18 and 1 at 3.21 Å)", "Zr3": "12 Zn (6 at 2.97, 3 at 3.03 and 3 at 3.07 Å), 1 Au at 3.11 Å and 3 Zr at 3.18 Å", "Au": "12 Zn (3 at 3.01 and 9 at 3.03 Å) and 4 Zr (1 at 3.11 and 3 at 3.12 Å)", "Zn1": "6 Zn (3 at 2.57 and 3 at 2.60 Å), 3 Zr at 3.00 Å and 3 Au at 3.01 Å [icosahedron]", "Zn2": "6 Zn at 2.57 Å and 6 Zr (3 at 3.01 and 3 at 3.03 Å) [icosahedron]", "Zn3": "6 Zn (2 at 2.54, 2 at 2.57 and 2 at 2.59 Å), 5 Zr (2 at 3.00, 2 at 3.05 and 1 at 3.07 Å) and 1 Au at 3.03 Å [icosahedron]", "Zn4": "6 Zn (2 at 2.56, 3 at 2.57 and 1 at 2.60 Å), 4 Zr (2 at 2.97, 1 at 2.99 and 1 at 3.03 Å) and 2 Au at 3.03 Å [icosahedron]"}, "lowest_mixture_of_other_formulas": [{"formula": "ZrZn4", "space_group": "Fm-3m", "share_of_atoms": 0.417, "formation_energy_eV_per_atom": -0.284, "structure_is_by_analogy": true}, {"formula": "ZrZn3", "space_group": "P6_3/mmc", "share_of_atoms": 0.333, "formation_energy_eV_per_atom": -0.322, "structure_is_from": "the Materials Project"}, {"formula": "ZrAuZn", "space_group": "P6_3/mmc", "share_of_atoms": 0.25, "formation_energy_eV_per_atom": -0.536, "structure_is_from": "Alexandria"}], "energy_above_that_mixture_meV_per_atom": 53}, "structure": {"cell": {"a": 5.135, "c": 25.327}, "sites": [["Zr", "3a", 0, 0, 0], ["Zr", "3a", 0, 0, 0.1266], ["Zr", "3a", 0, 0, 0.5051], ["Au", "3a", 0, 0, 0.6279], ["Zn", "3a", 0, 0, 0.315], ["Zn", "3a", 0, 0, 0.8144], ["Zn", "9b", 0.1651, 0.8349, 0.3984], ["Zn", "9b", 0.1663, 0.8337, 0.8974]], "relaxed_in": "r²SCAN", "before_relaxation": {"source": "a calculated one from the Alexandria database", "space_group": "R3m", "cell": {"a": 5.2, "c": 25.421}, "sites": [["Zr", "3a", 0, 0, 0], ["Zr", "3a", 0, 0, 0.125], ["Zr", "3a", 0, 0, 0.5052], ["Au", "3a", 0, 0, 0.6272], ["Zn", "3a", 0, 0, 0.3146], ["Zn", "3a", 0, 0, 0.8138], ["Zn", "9b", 0.1648, 0.8352, 0.3986], ["Zn", "9b", 0.1665, 0.8335, 0.8963]]}}, "run_times": {"relaxation_and_ground_state": ["The learned potential PET-MAD, first guess at the structure, which DFT may not use (12 atoms): 14 s on 4 vCPUs (AMD EPYC).", "r²SCAN single point, 5 runs (12 atoms): from 11 s (196 k-points, light settings) to 25 s (256 k-points, spin-polarised, light settings) on 4 vCPUs (AMD EPYC), summing to 93 s.", "r²SCAN single point, 10 runs (spin-polarised): from 15 s (12 atoms, 512 k-points) to 2.4 min (48 atoms, 64 k-points, light settings) on 16 vCPUs (AMD EPYC), summing to 8.2 min.", "r²SCAN relaxation (12 atoms, 196 k-points, spin-polarised, 5 steps): 23 s on 16 vCPUs (AMD EPYC).", "r²SCAN single point (12 atoms, 196 k-points, spin-polarised, light settings): 82 s on 4 vCPUs (AMD EPYC).", "r²SCAN single point with band energies (12 atoms, 512 k-points, bands at 150 k-points, spin-polarised): 39 s on 16 vCPUs (AMD EPYC).", "r²SCAN single point with density of states (12 atoms, 108 k-points, 864-point k-mesh for the density of states, spin-polarised): 22 s on 16 vCPUs (AMD EPYC).", "r²SCAN+SOC single point with density of states (12 atoms, 108 k-points, 864-point k-mesh for the density of states): 65 s on 16 vCPUs (AMD EPYC).", "Together these used 3.0 vCPU-hours."]}}